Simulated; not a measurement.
{"formula": "Mg3In4Sn", "space_group": "C2/m", "property": "plasma frequency and Fermi velocity", "method": {"name": "r²SCAN", "program": "The DFT code and BoltzTraP2 26.3.1", "known_error": "In our tests on 28 metals, its plasma frequencies missed the measured ones by 13% in the median and were mostly too high, most of all in the magnets Fe and FeSn, at 1.7 and 2.6 times the measured."}, "notes": ["BoltzTraP2 interpolated the bands from 13969 irreducible k-points. The sums over the Fermi surface are at 300 K, without spin–orbit coupling. The plasma frequency is Drude's, unscreened. All electrons are taken to have one mean free path λ, which isn't calculated. Correlations that make electrons heavier are left out."], "values": {"plasma_frequency_eV": 7.74, "rms_fermi_velocity_1e5_m_per_s": 11.9, "resistivity_times_mean_free_path_1e-16_ohm_m2": 10.4, "lowest_plasma_frequency_eV": 6.69, "highest_plasma_frequency_eV": 8.24, "resistivity_times_mean_free_path_along_best_axis_1e-16_ohm_m2": 9.41, "resistivity_times_mean_free_path_along_worst_axis_1e-16_ohm_m2": 12.8}, "structure": {"cell": {"a": 21.103, "b": 3.324, "c": 5.431, "beta": 92.8}, "sites": [["Mg", "2a", 0, 0, 0], ["Mg", "4i", 0.1245, 0, 0.3965], ["In", "4i", 0.251, 0, 0.7458], ["In", "4i", 0.3764, 0, 0.0999], ["Sn", "2d", 0, 0.5, 0.5]], "relaxed_in": "r²SCAN", "starting_structure": "a calculated one from the Alexandria database"}, "ground_state": {"method": "r²SCAN", "program": "dft", "energy_above_hull_meV_per_atom": 63, "magnetic_order": "none"}, "notes_on_the_results": {"notes": ["The plasma frequency is 8.24 eV at 32° from [101], 8.19 along b and 6.69 at 29° from [10−1], with a root mean square of 7.74. On their own k-mesh, these sums have 0.39 states per eV and atom at the Fermi level.", "The resistivity times λ is 9.41 × 10⁻¹⁶ Ω m² at 34° from [101], 9.53 along b and 12.8 at 27° from [10−1], with a harmonic mean of 10.4."]}, "run_times": {"this_property": ["r²SCAN single point with band energies, 17 runs (8 atoms, 288 k-points): from 10 s (bands at 128 k-points) to 46 s (bands at 2,794 k-points) on 16 vCPUs (AMD EPYC), summing to 7.5 min.", "BoltzTraP2, band interpolation and Boltzmann transport, 4 runs (8 atoms, 6 bands): from 10 s (305 irreducible k-points) to 33 s (2,318 irreducible k-points) on 4 vCPUs (AMD EPYC), summing to 69 s.", "BoltzTraP2, band interpolation and Boltzmann transport, 2 runs (8 atoms, 6 bands): 1.9 min (6,620 irreducible k-points) and 10 min (13,969 irreducible k-points) on 32 vCPUs.", "Together these used 8.6 vCPU-hours."]}}